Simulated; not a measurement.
{"formula": "MgRhIn5", "space_group": "P4/mmm", "property": "electric field gradients and quadrupole couplings", "method": {"name": "r²SCAN", "program": "dft", "known_error": "In our tests on 74 crystals, 83 quadrupole couplings of various elements lay typically 10% from the measured ones, and within 25% four times in five, though small ones can be far off."}, "notes": ["Spin–orbit coupling is left out, which can move the gradients at and beside In. In our tests it moved some heavy elements' by next to nothing, and Bi's in Bi₂Se₃ by over half."], "caution": "Some of these results are doubtful; see the notes after them.", "structure": {"cell": {"a": 4.567, "c": 7.554}, "sites": [["Mg", "1a", 0, 0, 0], ["Rh", "1b", 0, 0, 0.5], ["In", "1c", 0.5, 0.5, 0], ["In", "4i", 0, 0.5, 0.2973]], "relaxed_in": "r²SCAN", "starting_structure": "a calculated one from the Alexandria database"}, "values": {"sites": null}, "ground_state": {"method": "r²SCAN", "program": "dft", "energy_above_hull_meV_per_atom": 60, "magnetic_order": "none"}, "notes_on_the_results": {"notes": ["The gradients are for atoms at rest. Vzz is the tensor's principal value of largest size, in 10²¹ V/m², and η its asymmetry. C_Q is the size of eQVzz/h, for ¹¹⁵In, which has spin 9/2 and Q = +772 mb (Stone, IAEA, INDC(NDS)-0833, 2021). A site's number counts its element's sites in the structure's order. None is given as a value, since a gradient at In didn't settle.", "The gradient at In1 didn't settle, since its Vzz of about +0.12 changes by 0.07 on a coarser mesh of k-points.", "At In2, Vzz = +14.2 at right angles to c and η = 0.83, so ¹¹⁵In has C_Q = 265 MHz and its highest NQR line at 41.5 MHz.", "By Löwdin's projections, In2's p orbital along the axis of Vzz holds 0.54 electrons, and the two across it 0.75 each on average. These counts move charge from anions to cations, so they compare only between sites with like neighbours, and to about 0.03 electron. In our tests such counts followed large changes of a gradient, but not always those of about 10%.", "Vzz at other sites: Mg +0.60, Rh +0.21. Vzz at Rh is unsure, since it changes much with the k-points.", "At another element's site that isn't called unsure, a coarser mesh of k-points may change the gradient by up to a quarter, or by 0.04 × 10²¹ V/m² where it is small."]}, "run_times": {"this_property": ["r²SCAN single point with electric field gradients (7 atoms, 2,592 k-points): 11 s on 16 vCPUs (AMD EPYC).", "r²SCAN single point with electric field gradients (7 atoms, 1,210 k-points): 18 s on 4 vCPUs (AMD EPYC).", "r²SCAN single point (7 atoms, 576 k-points): 20 s on 4 vCPUs (Intel Xeon).", "Together these used 5.5 vCPU-minutes."]}}